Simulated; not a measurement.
{"series": "A molecule parts over two of the surface's atoms (the proton's relay: none; the surface: GaN(10-10), with one F on each top Ga and one H on each top N; the site: 1; the cation's halogens: F; the atoms to which its halves are drawn: Ga and NH)", "what_changes": "the etchant", "about": "These values are gathered from the members' own records, and the series may have further members that aren't given here. A pair of members is compared in the methods that have both. The methods disagree on it if two put it in opposite orders, each by more than any stated margin, and it's otherwise too close to tell if one is within that margin. Signs are counted likewise. A percentage is null where the mean size is within the margin. Agreement between methods doesn't show that they're right.", "quantities": [{"quantity": "the barrier from the lowest earlier minimum on the surface to the saddle, in eV", "methods_and_checks": ["Plane-wave PAW DFT on slabs in VASP 6.6.1, with no zero-point terms. A learned potential proposed the structures, r²SCAN+rVV10 converged them, and any other method is a single point on those. This sort of step hasn't been checked against measurements. Where 17 saddles from the same search were set against experiments, mostly for small molecules on silicon and metals, r²SCAN+rVV10's energy from the gas was off by 0.38 eV on average (70% of their mean size), and too low in 16. These checks, and any counts of repeated searches, are from calculations in our DFT code, another code. The quickest 26 of 28 steps that were searched afresh in both codes had the same sort of outcome, though in one a search found only a part of the path. Their r²SCAN+rVV10 barriers and other energies differed by a mean 0.018 eV (under 2%), and by at most 0.05 eV but for two reaction energies (0.13 and 0.28 eV), whose searches probably found different products. The other 2 weren't compared. RPBE has no dispersion term, so can put a state that dispersion binds, as it does a large adsorbed molecule, far too high. The methods' agreement is therefore also counted without it."], "members": [{"member": "HCl", "r²SCAN+rVV10": 1.89, "HSE06-D3(BJ)": 2.03, "rev-vdW-DF2": 1.9, "RPBE": 2.18}, {"member": "HF", "r²SCAN+rVV10": 1.69, "HSE06-D3(BJ)": 1.87, "rev-vdW-DF2": 1.72, "RPBE": 1.92}], "agreement": {"margin": 0.03, "all methods but RPBE": {"on_each_member's_sign": {"agree": 2, "disagree": 0}, "on_each_pair's_order": {"agree": 1, "disagree": 0}}, "all methods": {"on_each_member's_sign": {"agree": 2, "disagree": 0}, "on_each_pair's_order": {"agree": 1, "disagree": 0}}, "HSE06-D3(BJ) against r²SCAN+rVV10": {"on_each_member's_sign": {"agree": 2, "disagree": 0}, "on_each_pair's_order": {"agree": 1, "disagree": 0}, "mean_difference": 0.16, "mean_absolute_difference_as_percent_of_the_mean_size": 8.9, "mean_absolute_difference_in_changes_between_members_as_percent_of_their_mean_size": 20.0}, "rev-vdW-DF2 against r²SCAN+rVV10": {"on_each_member's_sign": {"agree": 2, "disagree": 0}, "on_each_pair's_order": {"agree": 1, "disagree": 0}, "mean_difference": 0.02, "mean_absolute_difference_as_percent_of_the_mean_size": 1.1, "mean_absolute_difference_in_changes_between_members_as_percent_of_their_mean_size": 10.0}, "RPBE against r²SCAN+rVV10": {"on_each_member's_sign": {"agree": 2, "disagree": 0}, "on_each_pair's_order": {"agree": 1, "disagree": 0}, "mean_difference": 0.26, "mean_absolute_difference_as_percent_of_the_mean_size": 14.5, "mean_absolute_difference_in_changes_between_members_as_percent_of_their_mean_size": 30.0}}}, {"quantity": "the largest rise on the whole way from the reactants to the products, any desorption included, in eV", "methods_and_checks": ["Plane-wave PAW DFT on slabs in VASP 6.6.1, with no zero-point terms. A learned potential proposed the structures, r²SCAN+rVV10 converged them, and any other method is a single point on those. This sort of step hasn't been checked against measurements. Where 17 saddles from the same search were set against experiments, mostly for small molecules on silicon and metals, r²SCAN+rVV10's energy from the gas was off by 0.38 eV on average (70% of their mean size), and too low in 16. These checks, and any counts of repeated searches, are from calculations in our DFT code, another code. The quickest 26 of 28 steps that were searched afresh in both codes had the same sort of outcome, though in one a search found only a part of the path. Their r²SCAN+rVV10 barriers and other energies differed by a mean 0.018 eV (under 2%), and by at most 0.05 eV but for two reaction energies (0.13 and 0.28 eV), whose searches probably found different products. The other 2 weren't compared. RPBE has no dispersion term, so can put a state that dispersion binds, as it does a large adsorbed molecule, far too high. The methods' agreement is therefore also counted without it."], "members": [{"member": "HCl", "r²SCAN+rVV10": 1.89, "HSE06-D3(BJ)": 2.03, "rev-vdW-DF2": 1.9, "RPBE": 2.18}, {"member": "HF", "r²SCAN+rVV10": 1.69, "HSE06-D3(BJ)": 1.87, "rev-vdW-DF2": 1.72, "RPBE": 1.92}], "agreement": {"margin": 0.03, "all methods but RPBE": {"on_each_member's_sign": {"agree": 2, "disagree": 0}, "on_each_pair's_order": {"agree": 1, "disagree": 0}}, "all methods": {"on_each_member's_sign": {"agree": 2, "disagree": 0}, "on_each_pair's_order": {"agree": 1, "disagree": 0}}, "HSE06-D3(BJ) against r²SCAN+rVV10": {"on_each_member's_sign": {"agree": 2, "disagree": 0}, "on_each_pair's_order": {"agree": 1, "disagree": 0}, "mean_difference": 0.16, "mean_absolute_difference_as_percent_of_the_mean_size": 8.9, "mean_absolute_difference_in_changes_between_members_as_percent_of_their_mean_size": 20.0}, "rev-vdW-DF2 against r²SCAN+rVV10": {"on_each_member's_sign": {"agree": 2, "disagree": 0}, "on_each_pair's_order": {"agree": 1, "disagree": 0}, "mean_difference": 0.02, "mean_absolute_difference_as_percent_of_the_mean_size": 1.1, "mean_absolute_difference_in_changes_between_members_as_percent_of_their_mean_size": 10.0}, "RPBE against r²SCAN+rVV10": {"on_each_member's_sign": {"agree": 2, "disagree": 0}, "on_each_pair's_order": {"agree": 1, "disagree": 0}, "mean_difference": 0.26, "mean_absolute_difference_as_percent_of_the_mean_size": 14.5, "mean_absolute_difference_in_changes_between_members_as_percent_of_their_mean_size": 30.0}}}, {"quantity": "the saddle's energy from the gas, in eV", "methods_and_checks": ["Plane-wave PAW DFT on slabs in VASP 6.6.1, with no zero-point terms. A learned potential proposed the structures, r²SCAN+rVV10 converged them, and any other method is a single point on those. This sort of step hasn't been checked against measurements. Where 17 saddles from the same search were set against experiments, mostly for small molecules on silicon and metals, r²SCAN+rVV10's energy from the gas was off by 0.38 eV on average (70% of their mean size), and too low in 16. These checks, and any counts of repeated searches, are from calculations in our DFT code, another code. The quickest 26 of 28 steps that were searched afresh in both codes had the same sort of outcome, though in one a search found only a part of the path. Their r²SCAN+rVV10 barriers and other energies differed by a mean 0.018 eV (under 2%), and by at most 0.05 eV but for two reaction energies (0.13 and 0.28 eV), whose searches probably found different products. The other 2 weren't compared. RPBE has no dispersion term, so can put a state that dispersion binds, as it does a large adsorbed molecule, far too high. The methods' agreement is therefore also counted without it."], "members": [{"member": "HCl", "r²SCAN+rVV10": 1.39, "HSE06-D3(BJ)": 1.55, "rev-vdW-DF2": 1.48, "RPBE": 2.15}, {"member": "HF", "r²SCAN+rVV10": 1.06, "HSE06-D3(BJ)": 1.33, "rev-vdW-DF2": 1.2, "RPBE": 1.71}], "agreement": {"margin": 0.03, "all methods but RPBE": {"on_each_member's_sign": {"agree": 2, "disagree": 0}, "on_each_pair's_order": {"agree": 1, "disagree": 0}}, "all methods": {"on_each_member's_sign": {"agree": 2, "disagree": 0}, "on_each_pair's_order": {"agree": 1, "disagree": 0}}, "HSE06-D3(BJ) against r²SCAN+rVV10": {"on_each_member's_sign": {"agree": 2, "disagree": 0}, "on_each_pair's_order": {"agree": 1, "disagree": 0}, "mean_difference": 0.215, "mean_absolute_difference_as_percent_of_the_mean_size": 17.6, "mean_absolute_difference_in_changes_between_members_as_percent_of_their_mean_size": 33.3}, "rev-vdW-DF2 against r²SCAN+rVV10": {"on_each_member's_sign": {"agree": 2, "disagree": 0}, "on_each_pair's_order": {"agree": 1, "disagree": 0}, "mean_difference": 0.115, "mean_absolute_difference_as_percent_of_the_mean_size": 9.4, "mean_absolute_difference_in_changes_between_members_as_percent_of_their_mean_size": 15.2}, "RPBE against r²SCAN+rVV10": {"on_each_member's_sign": {"agree": 2, "disagree": 0}, "on_each_pair's_order": {"agree": 1, "disagree": 0}, "mean_difference": 0.705, "mean_absolute_difference_as_percent_of_the_mean_size": 57.6, "mean_absolute_difference_in_changes_between_members_as_percent_of_their_mean_size": 33.3}}}, {"quantity": "the adsorption energy, in eV", "methods_and_checks": ["Plane-wave PAW DFT on slabs in VASP 6.6.1, with no zero-point terms. A learned potential proposed the structures, r²SCAN+rVV10 converged them, and any other method is a single point on those. This sort of step hasn't been checked against measurements. Where 17 saddles from the same search were set against experiments, mostly for small molecules on silicon and metals, r²SCAN+rVV10's energy from the gas was off by 0.38 eV on average (70% of their mean size), and too low in 16. These checks, and any counts of repeated searches, are from calculations in our DFT code, another code. The quickest 26 of 28 steps that were searched afresh in both codes had the same sort of outcome, though in one a search found only a part of the path. Their r²SCAN+rVV10 barriers and other energies differed by a mean 0.018 eV (under 2%), and by at most 0.05 eV but for two reaction energies (0.13 and 0.28 eV), whose searches probably found different products. The other 2 weren't compared. RPBE has no dispersion term, so can put a state that dispersion binds, as it does a large adsorbed molecule, far too high. The methods' agreement is therefore also counted without it."], "members": [{"member": "HCl", "r²SCAN+rVV10": -0.5, "HSE06-D3(BJ)": -0.48, "rev-vdW-DF2": -0.42, "RPBE": -0.03}, {"member": "HF", "r²SCAN+rVV10": -0.63, "HSE06-D3(BJ)": -0.54, "rev-vdW-DF2": -0.52, "RPBE": -0.2}], "agreement": {"margin": 0.03, "all methods but RPBE": {"on_each_member's_sign": {"agree": 2, "disagree": 0}, "on_each_pair's_order": {"agree": 1, "disagree": 0}}, "all methods": {"on_each_member's_sign": {"agree": 1, "disagree": 0, "too_close_to_tell": 1}, "on_each_pair's_order": {"agree": 1, "disagree": 0}}, "HSE06-D3(BJ) against r²SCAN+rVV10": {"on_each_member's_sign": {"agree": 2, "disagree": 0}, "on_each_pair's_order": {"agree": 1, "disagree": 0}, "mean_difference": 0.055, "mean_absolute_difference_as_percent_of_the_mean_size": 9.7, "mean_absolute_difference_in_changes_between_members_as_percent_of_their_mean_size": 53.8}, "rev-vdW-DF2 against r²SCAN+rVV10": {"on_each_member's_sign": {"agree": 2, "disagree": 0}, "on_each_pair's_order": {"agree": 1, "disagree": 0}, "mean_difference": 0.095, "mean_absolute_difference_as_percent_of_the_mean_size": 16.8, "mean_absolute_difference_in_changes_between_members_as_percent_of_their_mean_size": 23.1}, "RPBE against r²SCAN+rVV10": {"on_each_member's_sign": {"agree": 1, "disagree": 0, "too_close_to_tell": 1}, "on_each_pair's_order": {"agree": 1, "disagree": 0}, "mean_difference": 0.45, "mean_absolute_difference_as_percent_of_the_mean_size": 79.6, "mean_absolute_difference_in_changes_between_members_as_percent_of_their_mean_size": 30.8}}}, {"quantity": "the reaction energy, in eV"}]}